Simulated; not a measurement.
{"formula": "NaCaBr2Cl", "space_group": "Cmcm", "property": "effective masses", "method": {"name": "r²SCAN+rVV10 without spin–orbit coupling or phonons, as the bare bands' conductivity masses, averaged over each edge's carriers at 300 K", "program": "The DFT code and BoltzTraP2 26.3.1", "known_error": "In our tests against HSE06 with spin–orbit coupling, r²SCAN's mean masses were 8% off for the electrons of 12 semiconductors and 13% off for the holes of nine, which were mostly too light."}, "notes": ["A carrier's mass is the harmonic mean over directions.", "The distance to the next band is the least at one k-point, among the states within 0.1 eV of the edge.", "Coordinates of k are in the reciprocal axes of the conventional cell.", "The remaining notes are on the crystal's structure and ground state.", "The gap of a halide in r²SCAN+rVV10 is typically 25 to 35% too narrow, by our tests."], "caution": "Some of these results are doubtful; see the notes after them.", "values": {"electron_mass_mₑ": 0.78, "electron_masses_by_direction_mₑ": {"along a": 0.42, "along b": 1.1, "along c": 1.9}, "electron_density_of_states_mass_mₑ": 1.0, "effective_density_of_conduction_states_at_300_K_per_cm3": 2.6e+19, "conduction_bottom_at": "zone-boundary point k = (0, 1, 0)", "distance_to_the_next_conduction_band_eV": 0.08, "hole_mass_mₑ": 2.0, "hole_masses_by_direction_mₑ": {"along c": 1.2, "along b": 2.8, "along a": 3.8}, "hole_density_of_states_mass_mₑ": 2.0, "effective_density_of_valence_states_at_300_K_per_cm3": 6.9e+19, "valence_top_at": "Γ", "distance_to_the_next_valence_band_eV": 0.17}, "structure": {"cell": {"a": 4.103, "b": 13.272, "c": 9.953}, "sites": [["Na", "4c", 0, 0.2688, 0.25], ["Ca", "4a", 0, 0, 0], ["Br", "8f", 0, 0.3574, 0.5662], ["Cl", "4c", 0, 0.9135, 0.25]], "relaxed_in": "r²SCAN+rVV10", "starting_structure": "a calculated one from the Alexandria database"}, "ground_state": {"method": "r²SCAN+rVV10", "program": "dft", "energy_above_hull_meV_per_atom": 20, "magnetic_order": "none"}, "notes_on_the_results": {"notes": ["HSE06 puts the conduction bottom at Γ, so the electrons' masses may differ from these."]}, "run_times": {"this_property": ["r²SCAN+rVV10 single point with band energies, 5 runs (10 atoms, 48 k-points): from 9 s (bands at 245 k-points) to 18 s (bands at 241 k-points) on 16 vCPUs (Intel Xeon), summing to 64 s.", "BoltzTraP2, band interpolation and Boltzmann transport (10 atoms, 6 bands, 502 irreducible k-points): 7 s on 4 vCPUs (AMD EPYC).", "Together these used 18 vCPU-minutes."]}}